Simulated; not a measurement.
{"material": "amorphous SiO₂/largely crystalline HfO₂ with an oxide layer of 75% Ti and 25% Be", "family": "dipole layers between amorphous silica and largely crystalline hafnia", "design": {"dopant": "Ti", "codopant": "Be", "share": 25}, "added_cations_1e14_per_cm2": {"Be": 1.81, "Ti": 5.44}, "method": "Learned potentials made this structure. NEP89 quenched the two films, and PET-MAD relaxed them, and then, with every mass set to 25 u, melted the middle of the stack at 5000 K, held it at 3200 K for 4.5 ps, cooled it to 1400 K in 9 ps and then to 100 K, and relaxed it. r²SCAN at 500 eV (PAW, Γ point, dipole correction) then relaxed it for up to 12 steps, towards 0.12 eV/Å. Atoms tagged 0 stayed where the potentials put them, and those tagged 2 moved as one body. The undoped stacks' and crystalline oxides' values were calculated beforehand in the DFT code, with the same PAW files. A threshold shift is the vacuum step of a blank, which is the same stack with a layer of HfO₂, less this stack's.", "check_against_measurements": "This method missed its check: for six elements, differences between mean shifts were 0.32 V off, where 0.25 was allowed and predicting no change gives 0.44. That supports a large change's direction, and not its size. The other quantities are unchecked. No measured shift was compared for Be. Measured with Ti alone, in other stacks: about +0.25 V for 1 nm of its oxide (Maeng et al., Applied Physics Letters 96, 082905, 2010).", "limits": "There is no silicon channel, gate metal or fixed charge, and the layer was put at the interface by hand. The potentials have no explicit long-range electrostatics. PET-MAD's energies favour large dipoles more than r²SCAN's do, so it probably exaggerates differences between layers. The slab's free faces can set its gap. The melt's height is fixed by an assumed volume for each oxide, which the added thickness mostly repeats.", "note": "This is one small glass. Its step scatters from glass to glass by 0.6 to 1.2 V, depending on the layer, so only the mean of many is a prediction. A state's shares are as the DFT code divides it among the atoms, and another division would give other shares.", "zero_of_the_shifts": "The blank only adds HfO₂ to HfO₂, which should shift nothing, yet its vacuum step lies 0.26 ± 0.05 V from that of the stack with no layer, for an unknown cause. So the zero of these shifts is unsure by about that much, and those from the blank were mostly more negative than the measured ones. This layer's mean shift is negative from the blank and positive from the stack with no layer, so the calculation doesn't show which way it moves a threshold.", "threshold_shift_of_all_cells_V": {"mean": -0.066, "standard_error": 0.066, "cells": 126, "mean_from_the_stack_with_no_layer": 0.199}, "r2SCAN": {"vacuum_step_hafnia_less_silica_eV": -1.069, "slab_gap_eV": 3.219, "highest_filled_state_shares": {"O": 0.95, "Si": 0.0, "Hf": 0.05, "Ti": 0.0, "Be": 0.0}, "lowest_empty_state_shares": {"O": 0.26, "Si": 0.0, "Hf": 0.07, "Ti": 0.66, "Be": 0.0}, "threshold_shift_V": 0.335, "largest_force_left_eV_per_angstrom": 0.063, "dopants": {"Be": {"effective_coordination_number": 2.96, "oxygen_bond_angstrom": 1.534, "share_of_its_oxygens_on_Si": 0.17, "share_of_its_oxygens_on_Hf": 0.83}, "Ti": {"effective_coordination_number": 4.24, "oxygen_bond_angstrom": 1.857, "share_of_its_oxygens_on_Si": 0.44, "share_of_its_oxygens_on_Hf": 0.64}}, "Si_O_Si_bridges": 39, "oxygens_on_one_Si": 18, "O_O_bonds": 0}, "structure_from_the_learned_potentials": {"cell_angstrom": [10.5, 10.5, 29.0], "elements": "O O Si O O O O O O O Si O O O Si Si O O Si Si O O Si Si O O Si O Si Si O Si Si Si Si Si O Si Si O Si O Si O O O O O Si O O O O O O Si O O O O O O O Si O O Si O O O O O O Hf Hf Hf O O O Hf O O O O O Hf O O O Hf Hf Hf O O O Hf O O O O O Hf O O O O O O O Hf O O O O Hf O Hf O O Hf Hf O O O Hf O O O O O Hf O Hf Hf Hf Hf O Hf O O O Hf O Hf O O O O Ti O Ti O O O O Ti Ti O O O Ti Be Ti O O Be", "tags": "1010001011010010111101101000001110001111111110101111000010000010000101112211222121112211111212222121121221212212111112122111222222211112111222211111111111111111111111", "positions_angstrom": [[8.487, 8.515, 10.302], [10.096, 2.97, 6.334], [0.55, 10.035, 11.484], [10.276, 7.886, 8.458], [8.275, 9.634, 7.814], [0.673, 5.413, 7.576], [8.475, 5.316, 10.437], [6.567, 9.819, 5.669], [0.919, 6.343, 10.04], [1.8, 3.502, 13.323], [7.968, 6.648, 6.683], [3.529, 9.442, 15.036], [10.433, 0.871, 7.879], [6.603, 4.826, 8.675], [8.076, 9.38, 11.587], [10.237, 1.318, 6.324], [5.579, 3.106, 15.708], [0.252, 3.82, 11.168], [7.085, 3.229, 12.202], [3.414, 3.253, 12.99], [8.426, 7.992, 5.828], [4.334, 0.73, 10.922], [6.899, 4.057, 15.211], [3.906, 7.888, 8.233], [4.681, 7.885, 12.467], [9.047, 0.356, 5.7], [1.273, 0.52, 8.71], [5.052, 3.951, 6.854], [8.095, 9.594, 6.201], [8.754, 8.41, 8.766], [3.672, 1.823, 13.703], [4.593, 7.275, 10.981], [3.537, 1.978, 10.217], [2.573, 0.771, 6.17], [4.541, 2.48, 7.305], [5.128, 10.182, 6.335], [4.184, 8.324, 9.782], [5.609, 0.524, 11.922], [5.586, 1.862, 16.818], [1.228, 8.627, 11.949], [6.853, 5.328, 10.189], [6.838, 10.335, 11.124], [1.136, 4.817, 14.156], [3.484, 3.124, 11.377], [9.48, 1.666, 14.165], [2.347, 10.496, 7.606], [6.181, 1.95, 12.423], [4.578, 6.407, 8.085], [9.409, 3.985, 10.342], [7.289, 3.91, 13.65], [6.028, 6.646, 10.582], [6.293, 4.183, 11.19], [7.896, 7.128, 8.252], [5.435, 1.147, 7.016], [3.135, 2.264, 6.508], [9.962, 4.317, 7.297], [8.558, 2.897, 11.459], [4.354, 2.448, 8.911], [2.32, 7.533, 7.995], [6.473, 6.124, 6.326], [8.878, 5.3, 6.573], [1.109, 0.936, 5.489], [3.301, 6.309, 11.175], [0.96, 6.769, 8.47], [9.624, 3.639, 8.743], [4.681, 8.892, 7.22], [5.628, 5.337, 7.477], [2.061, 1.66, 9.59], [3.78, 10.468, 5.41], [1.127, 0.891, 12.171], [1.95, 5.16, 15.501], [0.776, 10.012, 9.866], [5.722, 5.731, 21.579], [6.976, 2.229, 23.16], [8.88, 5.71, 19.205], [6.902, 2.416, 19.756], [8.445, 5.733, 21.765], [5.722, 2.229, 21.578], [5.684, 0.48, 23.535], [0.022, 2.459, 12.697], [5.683, 7.486, 23.535], [7.065, 8.882, 17.982], [9.765, 9.226, 17.693], [10.247, 4.03, 14.38], [0.43, 3.981, 23.527], [9.561, 7.481, 22.053], [1.979, 1.466, 18.879], [9.646, 7.491, 19.914], [8.54, 2.134, 18.682], [10.472, 9.796, 15.797], [8.204, 0.15, 17.956], [6.979, 9.228, 23.16], [9.57, 0.979, 16.666], [3.197, 2.232, 21.774], [5.725, 9.226, 21.577], [9.559, 3.981, 22.052], [0.43, 0.48, 23.527], [4.181, 7.066, 15.443], [8.446, 9.23, 21.766], [4.262, 4.115, 19.9], [1.608, 4.03, 19.133], [4.309, 7.484, 22.065], [8.102, 3.538, 16.128], [8.126, 7.479, 23.583], [2.871, 3.981, 23.587], [4.881, 7.459, 19.981], [5.683, 3.983, 23.535], [2.061, 9.346, 18.369], [8.124, 3.981, 23.579], [1.721, 9.23, 23.16], [9.675, 4.0, 19.996], [0.429, 7.481, 23.527], [9.023, 9.095, 14.868], [1.459, 0.751, 15.319], [5.54, 5.599, 19.434], [7.01, 0.322, 19.666], [0.126, 2.47, 19.091], [0.472, 5.725, 21.571], [6.472, 8.328, 15.064], [1.723, 5.729, 23.159], [6.978, 5.731, 23.16], [10.065, 5.577, 17.703], [4.282, 0.233, 19.799], [7.16, 4.397, 19.786], [9.56, 0.482, 22.054], [3.194, 9.234, 21.774], [2.87, 0.482, 23.589], [3.195, 5.733, 21.773], [0.469, 2.229, 21.572], [8.126, 0.48, 23.582], [4.31, 0.482, 22.066], [9.975, 0.369, 19.779], [6.102, 7.384, 16.836], [0.292, 9.093, 19.379], [5.67, 9.249, 19.41], [4.311, 3.984, 22.063], [4.764, 6.019, 17.608], [2.856, 7.932, 16.807], [4.061, 1.143, 16.701], [0.471, 9.226, 21.572], [8.442, 2.23, 21.766], [1.723, 2.231, 23.159], [2.869, 7.481, 23.588], [4.131, 4.98, 15.817], [2.092, 6.514, 17.896], [9.46, 10.219, 11.853], [6.762, 0.809, 16.65], [1.072, 6.035, 13.122], [3.168, 0.362, 18.367], [3.25, 3.952, 17.289], [1.621, 6.858, 11.604], [6.304, 5.504, 15.586], [5.296, 10.24, 13.301], [5.598, 2.486, 18.292], [7.608, 8.441, 12.757], [9.618, 2.618, 15.749], [3.16, 0.708, 15.02], [4.126, 4.423, 13.813], [7.188, 6.383, 18.295], [1.251, 8.331, 15.826], [1.29, 4.914, 17.514], [7.789, 8.618, 14.225], [4.92, 8.624, 14.067], [0.333, 3.135, 17.116], [4.576, 8.847, 17.641], [3.141, 3.825, 18.848]]}, "structure_after_r2SCAN": {"cell_angstrom": [10.5, 10.5, 29.0], "elements": "O O Si O O O O O O O Si O O O Si Si O O Si Si O O Si Si O O Si O Si Si O Si Si Si Si Si O Si Si O Si O Si O O O O O Si O O O O O O Si O O O O O O O Si O O Si O O O O O O Hf Hf Hf O O O Hf O O O O O Hf O O O Hf Hf Hf O O O Hf O O O O O Hf O O O O O O O Hf O O O O Hf O Hf O O Hf Hf O O O Hf O O O O O Hf O Hf Hf Hf Hf O Hf O O O Hf O Hf O O O O Ti O Ti O O O O Ti Ti O O O Ti Be Ti O O Be", "tags": "1010001011010010111101101000001110001111111110101111000010000010000101112211222121112211111212222121121221212212111112122111222222211112111222211111111111111111111111", "positions_angstrom": [[8.44, 8.528, 10.293], [10.096, 2.97, 6.334], [0.544, 10.085, 11.472], [10.276, 7.886, 8.458], [8.275, 9.634, 7.814], [0.673, 5.413, 7.576], [8.494, 5.35, 10.415], [6.567, 9.819, 5.669], [0.954, 6.387, 10.053], [1.975, 3.654, 13.242], [7.968, 6.648, 6.683], [3.908, 9.245, 15.099], [10.433, 0.871, 7.879], [6.603, 4.826, 8.675], [8.055, 9.434, 11.557], [10.237, 1.318, 6.324], [5.895, 3.008, 15.561], [0.284, 3.946, 11.152], [7.196, 3.215, 12.156], [3.567, 3.333, 12.9], [8.426, 7.992, 5.828], [4.312, 0.767, 10.968], [7.22, 3.975, 15.148], [3.906, 7.888, 8.233], [4.796, 8.002, 12.412], [9.047, 0.356, 5.7], [1.273, 0.52, 8.71], [5.052, 3.951, 6.854], [8.095, 9.594, 6.201], [8.754, 8.41, 8.766], [3.785, 1.922, 13.617], [4.62, 7.317, 10.977], [3.532, 1.992, 10.206], [2.573, 0.771, 6.17], [4.541, 2.48, 7.305], [5.128, 10.182, 6.335], [4.187, 8.343, 9.771], [5.588, 0.57, 11.969], [5.929, 1.747, 16.666], [1.242, 8.697, 11.978], [6.872, 5.338, 10.183], [6.774, 10.342, 11.136], [1.328, 4.892, 14.179], [3.537, 3.203, 11.288], [9.634, 1.737, 14.078], [2.347, 10.496, 7.606], [6.267, 1.964, 12.428], [4.578, 6.407, 8.085], [9.431, 4.019, 10.325], [7.583, 3.871, 13.58], [6.031, 6.649, 10.558], [6.355, 4.2, 11.214], [7.896, 7.128, 8.252], [5.435, 1.147, 7.016], [3.135, 2.264, 6.508], [9.962, 4.317, 7.297], [8.622, 2.882, 11.353], [4.354, 2.448, 8.911], [2.32, 7.533, 7.995], [6.473, 6.124, 6.326], [8.878, 5.3, 6.573], [1.109, 0.936, 5.489], [3.321, 6.384, 11.257], [0.96, 6.769, 8.47], [9.624, 3.639, 8.743], [4.681, 8.892, 7.22], [5.628, 5.337, 7.477], [2.057, 1.67, 9.579], [3.78, 10.468, 5.41], [1.141, 0.96, 12.1], [2.268, 5.178, 15.459], [0.774, 10.008, 9.856], [6.072, 5.618, 21.422], [7.327, 2.116, 23.004], [9.199, 5.579, 19.075], [7.275, 2.304, 19.597], [8.796, 5.62, 21.609], [6.073, 2.117, 21.421], [6.035, 0.367, 23.378], [0.184, 2.593, 12.677], [6.034, 7.373, 23.378], [7.451, 8.749, 17.904], [10.132, 9.067, 17.55], [10.489, 4.041, 14.457], [0.78, 3.869, 23.37], [9.912, 7.368, 21.896], [2.327, 1.311, 18.679], [9.982, 7.362, 19.763], [8.912, 2.007, 18.503], [10.889, 9.56, 15.664], [8.587, 0.021, 17.812], [7.33, 9.115, 23.004], [9.951, 0.788, 16.474], [3.548, 2.119, 21.618], [6.076, 9.114, 21.42], [9.91, 3.868, 21.896], [0.781, 0.368, 23.371], [4.587, 6.971, 15.293], [8.797, 9.118, 21.61], [4.6, 3.998, 19.746], [1.962, 3.875, 19.036], [4.66, 7.371, 21.908], [8.375, 3.456, 16.117], [8.477, 7.367, 23.426], [3.222, 3.869, 23.43], [5.244, 7.359, 19.837], [6.034, 3.871, 23.379], [2.424, 9.209, 18.216], [8.475, 3.868, 23.422], [2.072, 9.117, 23.003], [10.008, 3.875, 19.843], [0.78, 7.368, 23.371], [9.481, 8.894, 14.622], [1.885, 0.449, 15.115], [5.859, 5.493, 19.296], [7.368, 0.232, 19.524], [0.488, 2.329, 18.98], [0.823, 5.612, 21.414], [6.843, 8.345, 15.082], [2.074, 5.616, 23.002], [7.329, 5.618, 23.003], [10.375, 5.443, 17.572], [4.622, 0.136, 19.633], [7.486, 4.282, 19.662], [9.911, 0.369, 21.898], [3.545, 9.121, 21.618], [3.221, 0.369, 23.433], [3.546, 5.62, 21.616], [0.82, 2.116, 21.416], [8.477, 0.367, 23.425], [4.661, 0.369, 21.909], [10.324, 0.22, 19.619], [6.447, 7.3, 16.752], [0.657, 8.938, 19.226], [6.037, 9.165, 19.29], [4.662, 3.871, 21.906], [4.984, 6.022, 17.494], [3.246, 7.738, 16.786], [4.423, 1.027, 16.51], [0.822, 9.114, 21.416], [8.793, 2.118, 21.609], [2.074, 2.118, 23.002], [3.22, 7.369, 23.431], [4.467, 4.886, 15.688], [2.341, 6.422, 17.949], [9.449, 10.245, 11.805], [7.126, 0.706, 16.514], [1.113, 6.132, 13.188], [3.539, 0.224, 18.173], [3.585, 3.868, 17.164], [1.627, 6.925, 11.634], [6.625, 5.415, 15.528], [5.224, 10.344, 13.391], [5.961, 2.383, 18.135], [7.582, 8.542, 12.776], [9.886, 2.518, 15.731], [3.594, 0.532, 14.782], [4.387, 4.458, 13.681], [7.496, 6.231, 18.157], [1.648, 8.088, 15.764], [1.621, 4.829, 17.454], [8.108, 8.592, 14.181], [5.253, 8.516, 14.062], [0.677, 3.001, 17.025], [4.945, 8.768, 17.547], [3.483, 3.698, 18.71]]}, "run_times": ["melt and quench of 2 cells with the learned potential PET-MAD, 64 runs (166 atoms): 2,324 to 5,666 s each on 4 vCPUs (AMD EPYC, Intel Xeon).", "r²SCAN relaxation, 128 runs (166 atoms): 115 to 806 s each on 16 vCPUs (AMD EPYC, Intel Xeon).", "HSE06 single point, 4 runs (166 atoms): 637 to 804 s each on 16 vCPUs (AMD EPYC, Intel Xeon)."]}